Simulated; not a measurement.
{"property": "XPS core-level shifts at a defect", "host": "In₀.₅Ga₀.₅As, with In and Ga in alternate (001) planes (the real alloy is mostly random)", "formula": "InGaAs2", "space_group": "P-4m2", "defect": "a vacancy of As next to an interstitial H", "symbol": "v_As–H_i(0)", "charge": 0, "series": ["Core-level shifts of the host's atoms around an interstitial guest next to a vacancy of As in In₀.₅Ga₀.₅As, with In and Ga in alternate (001) planes (the real alloy is mostly random)"], "method": "Every value is calculated by DFT, and not measured, in the plane-wave PAW program VASP 6.6.1. The cell has 216 sites, on a lattice from r²SCAN in our DFT code, with one mean-value k-point, a cutoff of 410 eV, a finer grid for the density than usual and the PAW files As_GW, Ga_GW, H and In. The Ga that gets a hole has Ga_d_GW instead, whose d shell is in the valence, both with the hole and without, but not in the relaxation or the table of atoms. The In that gets a hole has In_d instead, whose d shell is in the valence, both with the hole and without, but not in the relaxation or the table of atoms. The start is the lowest state of this charge in an earlier search of many sites, shapes and spins, in r²SCAN and HSE06. Its relaxation is in the meta-GGA r²SCAN, as a closed shell. That state's bonds, charges and core levels are used to choose at most three atoms, within 5.5 Å of the defect. On that structure, r²SCAN, the screened hybrid HSE06 and the GGA PBEsol give each one's binding energy as the difference of two total energies (ΔSCF), without and with a whole core hole. Its electron leaves the cell, the valence electrons relax, and the atoms and the other core electrons are held. The hole has no spin, and there is no spin–orbit coupling. Such an energy holds a constant of the PAW file, so only its shift is given, from a reference in the same supercell. Our own code aligns each cell with the perfect one by its far atoms' core levels, and takes out the potential of a charged defect's images, as Kumagai and Oba's point charges (Phys. Rev. B 89, 195205) in the crystal's calculated static permittivity. Bader charges are from critic2, with the smooth valence density summed in the whole density's basins, so they can differ from all-electron ones. The warm-ups start from neutral atoms' density, which in a charged cell draws a harmless warning from VASP's mixer (BRMIX).", "definitions": "A positive shift is to a higher binding energy. It's that between two peaks of one sample, with one Fermi level, in the limit of few defects. A defect that moves the Fermi level also moves all the peaks together, which isn't counted. A charged defect's own potential is counted, with no screening by free carriers or by a nearby defect of the other sign. The initial-state part is from the Kohn–Sham core level in the ground state, and the screening part is the rest, which is negative where the electrons screen the hole better than at the reference. The final state is the one that an SCF with a closed shell reached, and there are no satellites, widths or intensities. Few atoms lie beside a dilute defect, so a shift doesn't show that its peak could be seen. A small v is a vacancy.", "lab_check": "This method missed its lab check, whose mark was a mean miss of 25%. On 36 shifts of a host's atom with one or two known bonds changed, r²SCAN's mean miss was 0.63 eV, or 56% of the measured shifts' mean size (59% in HSE06 and 52% in PBEsol). Of the 34 that were measured at 0.3 eV or more, it gave 33 the right sign and 1 almost no shift, but it gave the smaller shift of Si–H in silicon the wrong sign. All are lines of O, C, Si, Ge or As, so no metal's line was checked, and none was measured at a lone defect in a bulk crystal. They are of the same bond at a surface, at an interface or in a film, where its strain, screening and charge differ. Our shift was too large in 13 of the 14 where our defect was charged (mostly O–H), and too small in 15 of the 22 where it was neutral. On 6 shifts between two forms of a guest, mostly in heavily doped or implanted samples, r²SCAN's mean miss was 2.55 eV (89%), with every sign right. Most of that miss is from two shifts in SiO₂ between forms of opposite charge, which it made about 2.5 times too large.", "known_error": "In our tests in r²SCAN, a cell about twice as large moved 35 shifts at 16 charged defects by a mean 0.02 eV (1.5% of their mean size) and at most 0.08, and 12 shifts at 6 neutral ones by a mean 0.04 eV (6%) and at most 0.15, at a deep defect in silicon. A cutoff of 600 eV with harder PAW files for the light elements moved 20 shifts by a mean 0.01 eV (0.7%). Like atoms' core levels in the perfect cells differ by up to 0.04 eV, and mostly by under 0.01, so a shift of under 0.1 eV means little. Searching 61 defects again, with three times the random moves, found a lower state at 7 of their 183 stable charges (4%).", "notes": ["Any electrons in the empty site are counted in its neighbours' Bader charges, and can be shared out unevenly among like atoms, so only their sum is reliable.", "H has no core level.", "With one k-point, atoms that should be alike beside a deep defect in silicon can differ in their places and shifts, and the most shifted of them is the one given. This host's narrow gap probably gives it the same error.", "This PAW file for As freezes the shallow 3d shell that holds the hole, which can put its shifts off, above all beside O or F. "], "lines": [{"line": "In 3d", "atom": "In3", "which": "the In whose bonds the defect changes most, or one of several such, which is on or near a site of its own, 2.2 Å from the nearest part of the defect", "neighbours_in_r²SCAN": "3 As at 2.67 to 2.78 Å and 1 In at 2.97 Å", "Bader_charge_in_r²SCAN_e": 0.55, "against": "the line of In in the perfect crystal", "shift_eV": {"r²SCAN": -0.15, "HSE06": -0.12, "PBEsol": -0.14}, "agreement_between_methods": "The three methods agree on the sign. They span 0.03 eV, or 22% of their mean size.", "parts_in_r²SCAN_eV": {"initial_state": -0.03, "screening": -0.12}, "alignment_and_images_included_in_r²SCAN_eV": -0.04, "reference_sites_in_r²SCAN": [{"neighbours": "4 As at 2.63 Å", "Bader_charge_e": 0.71}]}, {"line": "As 3d", "atom": "As12", "which": "of the As at and around the defect, the one with the largest initial-state shift, which is on or near a site of its own, 4.0 Å from the nearest part of the defect", "neighbours_in_r²SCAN": "2 Ga at 2.41 to 2.49 Å and 2 In at 2.65 to 2.66 Å", "Bader_charge_in_r²SCAN_e": -0.69, "against": "the line of As in the perfect crystal", "shift_eV": {"r²SCAN": 0.22, "HSE06": 0.23, "PBEsol": 0.19}, "agreement_between_methods": "The three methods agree on the sign. They span 0.04 eV, or 19% of their mean size.", "parts_in_r²SCAN_eV": {"initial_state": 0.24, "screening": -0.02}, "alignment_and_images_included_in_r²SCAN_eV": -0.04, "reference_sites_in_r²SCAN": [{"neighbours": "2 Ga at 2.48 Å and 2 In at 2.63 Å", "Bader_charge_e": -0.69}]}, {"line": "Ga 2p", "atom": "Ga2", "which": "the Ga whose bonds the defect changes most, or one of several such, which is on or near a site of its own, 1.6 Å from the nearest part of the defect", "neighbours_in_r²SCAN": "1 H at 1.57 Å and 3 As at 2.46 Å", "Bader_charge_in_r²SCAN_e": 0.73, "against": "the line of Ga in the perfect crystal", "shift_eV": {"r²SCAN": -0.38, "HSE06": -0.41, "PBEsol": -0.37}, "agreement_between_methods": "The three methods agree on the sign. They span 0.04 eV, or 10% of their mean size.", "parts_in_r²SCAN_eV": {"initial_state": -0.4, "screening": 0.02}, "alignment_and_images_included_in_r²SCAN_eV": -0.04, "reference_sites_in_r²SCAN": [{"neighbours": "4 As at 2.48 Å", "Bader_charge_e": 0.68}]}], "structure_in_r²SCAN": {"shape": "One H lies between the sites, with 1 Ga at 1.57 Å. A 4-fold site of As is empty, 1.09 Å from the H. Of the host's other atoms, these have drawn together: In–In from 4.15 to 2.97 Å.", "largest_force_eV_per_Å": 0.03, "triplet_above_the_closed_shell_at_this_structure_and_k_point_eV": 1.24, "primitive_cell_Å": ["4.1530 0.0000 0.0000", "0.0000 4.1530 0.0000", "0.0000 0.0000 5.9224"], "supercell_matrix": [[3, -3, 0], [3, 3, 0], [0, 0, 3]], "nearest_image_Å": 17.6}, "run_times": ["r²SCAN relaxation in VASP, with core levels and a triplet's single point (216 atoms): 2,248 s on 16 vCPUs (AMD EPYC).", "r²SCAN relaxation of the perfect cell in VASP, with core levels (216 atoms): 1,506 s on 16 vCPUs (AMD EPYC).", "r²SCAN single point in VASP, and its Bader charges in critic2, 2 runs (216 atoms): 931 to 992 s each on 16 vCPUs (AMD EPYC, Intel Xeon).", "r²SCAN single points without a core hole and with each, in VASP, from a semilocal warm-up, 6 runs (216 atoms): 770 to 2,804 s each on 16 vCPUs (AMD EPYC, Intel Xeon).", "HSE06 single point without a core hole, in VASP, from a semilocal warm-up, 6 runs (216 atoms): 2,165 to 3,449 s each on 16 vCPUs (AMD EPYC).", "HSE06 single point with a core hole, in VASP, from a semilocal warm-up, 6 runs (216 atoms): 2,144 to 3,588 s each on 16 vCPUs (AMD EPYC).", "PBEsol single points without a core hole and with each, in VASP, from a semilocal warm-up, 6 runs (216 atoms): 593 to 1,661 s each on 16 vCPUs (AMD EPYC, Intel Xeon).", "PBEsol single point without a core hole, in VASP, from a semilocal warm-up (216 atoms): 262 s on 16 vCPUs (AMD EPYC)."]}